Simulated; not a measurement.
{"formula": "Cr2GeC", "space_group": "R-3m", "property": "electric field gradients and quadrupole couplings", "method": {"name": "r²SCAN", "program": "dft", "known_error": "In our tests on 74 crystals, none a known magnet or with a U, 83 quadrupole couplings lay typically 10% from the measured ones, but small ones can be far off, and in four salts with nearly degenerate d orbitals Fe's Mössbauer splittings were mostly 1.6 to 3 times too large."}, "notes": ["The gradients are for atoms at rest. Vzz is the tensor's principal value of largest size. A coupling is the size of eQVzz/h, for the isotope's tabulated quadrupole moment Q (Stone, IAEA, INDC(NDS)-0833, 2021).", "The gradients are those of the magnetic state, whose order, uneven filling of the orbitals or slight distortion can give a site a gradient or an asymmetry that the structure's symmetry forbids. Where it makes a site's atoms differ, the largest is given. An NQR line leaves out the hyperfine field of that order, which would split it.", "The remaining notes are on the crystal's structure and ground state.", "r²SCAN puts the magnetic metals Cr, Fe and Co too low in energy beside many of their compounds, so one that has been made can seem unstable, most of all where that element is among its competing phases.", "r²SCAN can give a metal moments that are too large, or that the real one lacks, and can choose the wrong order."], "caution": "Some of these results are doubtful; see the notes after them.", "values": {"sites": {"Cr": {"Vzz_1e21_V_per_m2": 0.23, "asymmetry": 0.0, "Vzz_axis": "along c", "isotope": "53Cr", "quadrupole_coupling_size_MHz": 0.848, "highest_NQR_line_MHz": 0.424}, "Ge": {"Vzz_1e21_V_per_m2": -18.9, "asymmetry": 0.0, "isotope": "73Ge", "quadrupole_coupling_size_MHz": 89.4, "highest_NQR_line_MHz": 14.9}, "C": {"Vzz_1e21_V_per_m2": 0.11, "asymmetry": 0.0}}}, "structure": {"cell": {"a": 3.016, "c": 18.379}, "sites": [["Cr", "6c", 0, 0, 0.2227], ["Ge", "3a", 0, 0, 0], ["C", "3b", 0, 0, 0.5]], "relaxed_in": "r²SCAN", "starting_structure": "a calculated one from the Alexandria database"}, "ground_state": {"method": "r²SCAN", "program": "dft", "energy_above_hull_meV_per_atom": 27, "magnetic_order": "antiferromagnetic"}, "notes_on_the_results": {"notes": ["By Löwdin's projections, Cr's d orbitals hold 4.98 electrons, and dxy + dx²−y² − (dxz + dyz)/2 − dz² is +0.03, with z along the axis of Vzz. These counts move charge from anions to cations, so they compare only between sites with like neighbours, and to about 0.03 electron. A positive imbalance makes Vzz more positive, but uneven p orbitals, which aren't counted, often outweigh it.", "At Ge and C, a coarser mesh of k-points may change the gradient by up to a quarter, or by 0.04 × 10²¹ V/m² where it is small.", "The remaining notes are on the crystal's structure and ground state.", "The crystal's relaxation began in space group C2/m with 4 atoms in the primitive cell, and ended within 0.03 Å of the higher symmetry of space group R-3m.", "The crystal lies 27 meV per atom above another structure of this formula, one from the Materials Project in space group P6_3/mmc.", "Against the structure on which the magnetic orders were first compared, the lowest one's relaxation strains the crystal by up to 1.2% and shifts atoms by up to 0.05 Å."]}, "run_times": {"this_property": ["r²SCAN single point with electric field gradients, 2 runs (8 atoms, spin-polarised): 23 s (5,292 k-points) and 32 s (1,936 k-points) on 16 vCPUs (AMD EPYC).", "r²SCAN single point (8 atoms, 1,024 k-points, spin-polarised): 24 s on 16 vCPUs (AMD EPYC).", "Together these used 21 vCPU-minutes."]}}